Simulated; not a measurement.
{"formula": "C16H10F2N2", "space_group": "P2_1/c", "property": "Bader charges", "method": {"name": "r²SCAN+rVV10, with Bader's analysis of the density", "program": "our DFT code", "known_error": "In our tests on over 100 crystals, our DFT code's and VASP's mean charges of an element differed by 0.01 e in the median, and by about 0.3 e at most, in perchlorates, where our DFT code's match a calculation with all the electrons."}, "notes": ["Sites are numbered by element in the order of the structure's list, and are given only where an element's atoms differ by 0.05 e or more.", "A Bader charge is not an oxidation state: in a salt it's usually smaller, and in an alloy it also counts how the atoms share the space.", "Our own script averages the atoms' charges, and gives any maximum of the density on a bond between two like atoms of a non-metal or metalloid to those atoms.", "The remaining notes are on the crystal's structure and ground state.", "In a crystal of molecules, the gap in r²SCAN+rVV10 was typically 35 to 45% narrower than by G₀W₀ in our tests."], "values": {"mean_charges_e": {"C": 0.2, "H": 0.08, "N": -1.27, "F": -0.7}, "charges_of_unlike_sites_e": {"C1": 0.6, "C2": 0.56, "C3": -0.01, "C4": 0.02, "C5": -0.01, "C6": 0.43, "C7": -0.03, "C8": 0.02, "H1": 0.08, "H2": 0.09, "H3": 0.05, "H4": 0.05, "H5": 0.12}, "mean_basin_volumes_Å3": {"C": 9.9, "H": 6.2, "N": 15.1, "F": 15.1}}, "structure": {"cell": {"a": 3.672, "b": 11.529, "c": 13.289, "beta": 92.41}, "sites": [["C", "4e", 0.0248, 0.1125, 0.0209], ["C", "4e", 0.0933, 0.5338, 0.4069], ["C", "4e", 0.1279, 0.0146, 0.726], ["C", "4e", 0.1811, 0.5663, 0.3038], ["C", "4e", 0.2026, 0.5124, 0.1275], ["C", "4e", 0.3168, 0.6744, 0.2768], ["C", "4e", 0.337, 0.6214, 0.1041], ["C", "4e", 0.3975, 0.7036, 0.1795], ["H", "4e", 0.0206, 0.0989, 0.7449], ["H", "4e", 0.0514, 0.2041, 0.0378], ["H", "4e", 0.1543, 0.0518, 0.5689], ["H", "4e", 0.3977, 0.6431, 0.0272], ["H", "4e", 0.511, 0.7119, 0.6633], ["N", "4e", 0.1168, 0.0793, 0.93], ["F", "4e", 0.385, 0.7447, 0.8496]], "relaxed_in": "r²SCAN+rVV10", "starting_structure": "a measured one from the Crystallography Open Database"}, "ground_state": {"method": "r²SCAN+rVV10", "program": "our DFT code", "energy_above_hull_meV_per_atom": 303, "magnetic_order": "none"}, "notes_on_the_results": {"notes": ["The remaining notes are on the crystal's structure and ground state.", "Its volume ends 7% smaller than in the measured structure from which it began. The calculation leaves out thermal and zero-point expansion."]}, "run_times": {"this_property": ["Our DFT code, r²SCAN+rVV10 single point with Bader charges (60 atoms, 72 k-points): 35 s on 16 vCPUs (AMD EPYC)."]}}